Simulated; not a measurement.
{"formula": "LiH2Cl", "space_group": "Amm2", "property": "Bader charges", "method": {"name": "r²SCAN+rVV10, with Bader's analysis of the density", "program": "our DFT code", "known_error": "In our tests on over 100 crystals, our DFT code's and VASP's mean charges of an element differed by 0.01 e in the median, and by about 0.3 e at most, in perchlorates, where our DFT code's match a calculation with all the electrons."}, "notes": ["A Bader charge is not an oxidation state: in a salt it's usually smaller, and in an alloy it also counts how the atoms share the space.", "Our own script averages the atoms' charges, and gives any maximum of the density on a bond between two like atoms of a non-metal or metalloid to those atoms.", "The remaining notes are on the crystal's structure and ground state.", "The gap in r²SCAN+rVV10 is typically 20 to 30% too narrow, by our tests."], "values": {"mean_charges_e": {"Li": 0.9, "H": -0.01, "Cl": -0.89}, "mean_basin_volumes_Å3": {"Li": 3.7, "H": 9.3, "Cl": 39.7}}, "structure": {"cell": {"a": 4.955, "b": 4.033, "c": 6.729}, "sites": [["Li", "2a", 0, 0, 0], ["H", "4e", 0.5, 0.0927, 0.0257], ["Cl", "2a", 0, 0, 0.6605]], "relaxed_in": "r²SCAN+rVV10", "starting_structure": "a calculated one from the Alexandria database"}, "ground_state": {"method": "r²SCAN+rVV10", "program": "our DFT code", "energy_above_hull_meV_per_atom": 74, "magnetic_order": "none"}, "notes_on_the_results": {"notes": ["The basins leave out 8% of the cell, where the density is under 0.001 electrons per bohr³.", "The remaining notes are on the crystal's structure and ground state.", "The crystal's relaxation began in space group Pm with 4 atoms in the primitive cell, and ended within 0.03 Å of the higher symmetry of space group Amm2."]}, "run_times": {"this_property": ["Our DFT code, r²SCAN+rVV10 single point with Bader charges (4 atoms, 576 k-points): 10 s on 4 vCPUs (Intel Xeon)."]}}